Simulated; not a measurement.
{"formula": "CsNa2Sn2Cl7", "space_group": "Imm2", "property": "refractive index and optical absorption", "method": {"name": "r²SCAN+rVV10 by independent particles, moved to HSE06's gap, without excitons, local fields, phonons or spin–orbit coupling", "program": "dft", "known_error": "In our tests on 54 crystals with direct gaps over 1.2 eV, it missed the refractive index measured below the gap by 3% on average, while Abbe numbers were about a quarter too high, and absorption near the edge was often only half the measured."}, "notes": ["The onsets share the error of HSE06's gap. In our tests on 31 oxides and halides of Zn, Cd, Ga, In, Ge, Sn or Sb, HSE06's gap was nearly always narrower than the measured one, by 0.55 eV on average.", "If this is a halide perovskite, its gap with the coupling is far too narrow: in our tests by 0.5 eV with germanium, and in static cubic cells by 1.1 to 2.1 with tin and 1.5 with lead.", "Coordinates of k are in the reciprocal axes of the conventional cell.", "The remaining notes are on the crystal's structure and ground state.", "The gap of a halide in r²SCAN+rVV10 is typically 25 to 35% too narrow, by our tests.", "With spin–orbit coupling a gap in r²SCAN+rVV10 is usually too narrow, so it needn't be nearer the real one than the gap without."], "caution": "Some of these results are doubtful; see the notes after them.", "structure": {"cell": {"a": 5.564, "b": 21.985, "c": 5.651}, "sites": [["Cs", "2a", 0, 0, 0], ["Na", "4d", 0, 0.251, 0.4768], ["Sn", "4d", 0, 0.3766, 0.997], ["Cl", "2b", 0, 0.5, 1.0073], ["Cl", "4d", 0, 0.1207, 0.4818], ["Cl", "4d", 0, 0.2466, 0.9727], ["Cl", "4d", 0, 0.3814, 0.5398]], "relaxed_in": "r²SCAN+rVV10", "starting_structure": "a calculated one from the Alexandria database"}, "values": {"refractive_index_at_long_wavelengths": 2.04, "electronic_permittivity": 4.17, "refractive_index_at_589_nm": 2.3, "refractive_index_at_589_nm_by_polarisation": {"along a": 2.51, "along b": 2.12, "along c": 2.25}, "birefringence_at_long_wavelengths": 0.13, "birefringence_at_589_nm": 0.392, "abbe_number": null, "onset_of_direct_absorption_at_1_per_μm_eV": 2.26, "onset_above_band_gap_eV": 0.0, "onset_of_direct_absorption_at_10_per_μm_eV": 2.92, "direct_absorption_at_589_nm_per_μm": 0, "efficiency_of_an_ideal_solar_cell_0.5_μm_thick_by_direct_absorption_percent": 17.3}, "ground_state": {"method": "r²SCAN+rVV10", "program": "dft", "energy_above_hull_meV_per_atom": 40, "magnetic_order": "none"}, "notes_on_the_results": {"notes": ["Every transition is moved up by 0.39 eV, which makes the least direct gap 2.26 eV, as in HSE06. That is also its band gap.", "The transition across r²SCAN+rVV10's least direct gap, at the zone-boundary point k = (0.5, 0.5, 0.5), is allowed: its Kane energy 2|p|²/m is 3.15 eV, as a mean over polarisations (9.3 along a, 0.19 along b and 0.00 along c).", "Some polarisation reaches 1 per μm at 2.26 eV, and at 2.71 eV all of them do, a spread of 0.46 eV. By axis, it is first reached at 2.26 eV along a, 2.71 eV along b and 2.32 eV along c.", "Up to 9 eV, the mean ε₂, smoothed by 0.1 eV, has peaks of 3.5 at 3.6 eV, 3.2 at 6.3 eV and 2.2 at 7.8 eV.", "The mean index rises by 0.1777 from 656 to 486 nm, for an Abbe number of 7.3, which doesn't count, since the crystal absorbs at or near those wavelengths.", "Sunlight (AM1.5G) offers 9.7 mA/cm² above the band gap of 2.26 eV, of which a film 500 nm thick on a mirror, with no reflection at its front, absorbs 9.6. With only the radiative loss of a perfect absorber with that gap, a film's efficiency would be 17.3%.", "Spin–orbit coupling, which is left out, narrows the least direct gap by 0.19 eV, and may move the onsets by as much. The absorption at 589 nm could then be much stronger."]}, "run_times": {"this_property": ["HSE06 single point with band energies (12 atoms, 32 k-points, bands at 2 k-points): 48 s on 16 vCPUs (Intel Xeon).", "r²SCAN+rVV10 single point with independent-particle optics (12 atoms, 48 k-points, 24-point k-mesh for the optics, 114 bands, k·p interpolation between the k-points): 80 s on 4 vCPUs (Intel Xeon).", "r²SCAN+rVV10 single point with independent-particle optics (12 atoms, 48 k-points, 1 k-point for the optics, 23 empty bands): 80 s on 4 vCPUs (Intel Xeon).", "Together these used 23 vCPU-minutes."]}}